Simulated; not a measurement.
{"formula": "Sr2Cu2TeSF2", "space_group": "P4mm", "property": "Bader charges", "method": {"name": "r²SCAN, with Bader's analysis of the density", "program": "our DFT code", "known_error": "In our tests on over 100 crystals, our DFT code's and VASP's mean charges of an element differed by 0.01 e in the median, and by about 0.3 e at most, in perchlorates, where our DFT code's match a calculation with all the electrons."}, "notes": ["A Bader charge is not an oxidation state: in a salt it's usually smaller, and in an alloy it also counts how the atoms share the space.", "Our own script averages the atoms' charges, and gives any maximum of the density on a bond between two like atoms of a non-metal or metalloid to those atoms.", "The values leave out spin–orbit coupling.", "The remaining notes are on the crystal's structure and ground state.", "r²SCAN puts Cu's and Ag's filled d levels too high, so such a compound's gap is typically 0.6 to 1.1 eV too narrow, and can close.", "With spin–orbit coupling a gap in r²SCAN is usually too narrow, so it needn't be nearer the real one than the gap without."], "values": {"mean_charges_e": {"Sr": 1.61, "Cu": 0.32, "Te": -0.98, "S": -1.16, "F": -0.87}, "mean_basin_volumes_Å3": {"Sr": 17.1, "Cu": 13.9, "Te": 35.0, "S": 24.9, "F": 14.1}}, "structure": {"cell": {"a": 4.077, "c": 9.024}, "sites": [["Sr", "1a", 0, 0, 0], ["Sr", "1b", 0.5, 0.5, 0.3121], ["Cu", "2c", 0.5, 0, 0.6976], ["Te", "1a", 0, 0, 0.5072], ["S", "1b", 0.5, 0.5, 0.8406], ["F", "2c", 0.5, 0, 0.1573]], "relaxed_in": "r²SCAN", "starting_structure": "a calculated one from the Open Quantum Materials Database"}, "ground_state": {"method": "r²SCAN", "program": "our DFT code", "energy_above_hull_meV_per_atom": 39, "magnetic_order": "none"}, "run_times": {"this_property": ["Our DFT code, r²SCAN single point with Bader charges (8 atoms, 256 k-points): 15 s on 4 vCPUs (AMD EPYC)."]}}